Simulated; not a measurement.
{"formula": "Rh2InGa2", "space_group": "P4/mbm", "property": "plasma frequency and Fermi velocity", "method": {"name": "r²SCAN", "program": "The DFT code and BoltzTraP2 26.3.1", "known_error": "In our tests on 28 metals, its plasma frequencies missed the measured ones by 13% in the median and were mostly too high, most of all in the magnets Fe and FeSn, at 1.7 and 2.6 times the measured."}, "notes": ["BoltzTraP2 interpolated the bands from 840 irreducible k-points. The sums over the Fermi surface are at 300 K, without spin–orbit coupling. The plasma frequency is Drude's, unscreened. All electrons are taken to have one mean free path λ, which isn't calculated. Correlations that make electrons heavier are left out."], "values": {"plasma_frequency_eV": 4.9, "rms_fermi_velocity_1e5_m_per_s": 7.71, "resistivity_times_mean_free_path_1e-16_ohm_m2": 16.6, "lowest_plasma_frequency_eV": 3.76, "highest_plasma_frequency_eV": 5.38, "resistivity_times_mean_free_path_along_best_axis_1e-16_ohm_m2": 14.2, "resistivity_times_mean_free_path_along_worst_axis_1e-16_ohm_m2": 25.6}, "structure": {"cell": {"a": 7.219, "c": 3.005}, "sites": [["Rh", "4g", 0.1523, 0.6523, 0], ["In", "2a", 0, 0, 0], ["Ga", "4h", 0.3574, 0.8574, 0.5]], "relaxed_in": "r²SCAN", "starting_structure": "a calculated one from the Alexandria database"}, "ground_state": {"method": "r²SCAN", "program": "dft", "energy_above_hull_meV_per_atom": 89, "magnetic_order": "none"}, "notes_on_the_results": {"notes": ["The plasma frequency is 5.38 eV in the ab plane and 3.76 along c, with a root mean square of 4.90. On their own k-mesh, these sums have 0.24 states per eV and atom at the Fermi level.", "The resistivity times λ is 14.2 × 10⁻¹⁶ Ω m² in the ab plane and 25.6 along c, with a harmonic mean of 16.6."]}, "run_times": {"this_property": ["r²SCAN single point with band energies (10 atoms, 288 k-points, bands at 60 k-points): 15 s on 4 vCPUs (AMD EPYC).", "r²SCAN single point with band energies, 6 runs (10 atoms, 288 k-points): from 9 s (bands at 147 k-points) to 21 s (bands at 840 k-points) on 16 vCPUs (AMD EPYC), summing to 84 s.", "BoltzTraP2, band interpolation and Boltzmann transport, 4 runs (10 atoms, 6 bands): from 8 s (147 irreducible k-points) to 11 s (840 irreducible k-points) on 4 vCPUs (AMD EPYC), summing to 39 s.", "Together these used 26 vCPU-minutes."]}}